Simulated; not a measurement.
{"formula": "Nb2Si", "space_group": "I4/mcm", "property": "electric field gradients and quadrupole couplings", "method": {"name": "r²SCAN", "program": "dft", "known_error": "In our tests on 74 crystals, 83 quadrupole couplings of various elements lay typically 10% from the measured ones, and within 25% four times in five, though small ones can be far off."}, "notes": ["The gradients are for atoms at rest. Vzz is the tensor's principal value of largest size. A coupling is the size of eQVzz/h, for the isotope's tabulated quadrupole moment Q (Stone, IAEA, INDC(NDS)-0833, 2021)."], "caution": "Some of these results are doubtful; see the notes after them.", "structure": {"cell": {"a": 6.186, "c": 5.11}, "sites": [["Nb", "8h", 0.1637, 0.6637, 0], ["Si", "4a", 0, 0, 0.25]], "relaxed_in": "r²SCAN", "starting_structure": "a calculated one, made by putting other elements into a structure from the Materials Project or the Crystallography Open Database and relaxing it with the learned potential PET-OMat"}, "values": {"sites": {"Nb": {"Vzz_1e21_V_per_m2": -2.31, "asymmetry": 0.63, "Vzz_axis": "along c", "isotope": "93Nb", "quadrupole_coupling_size_MHz": 17.9, "highest_NQR_line_MHz": 2.88}, "Si": {"Vzz_1e21_V_per_m2": 4.31, "asymmetry": 0.0}}}, "ground_state": {"method": "r²SCAN", "program": "dft", "energy_above_hull_meV_per_atom": 25, "magnetic_order": "none"}, "notes_on_the_results": {"notes": ["By Löwdin's projections, Nb's d orbitals hold 4.34 electrons, and dxy + dx²−y² − (dxz + dyz)/2 − dz² is +0.02, with z along the axis of Vzz. These counts move charge from anions to cations, so they compare only between sites with like neighbours, and to about 0.03 electron. A positive imbalance makes Vzz more positive, but uneven p orbitals, which aren't counted, often outweigh it.", "At Si, a coarser mesh of k-points may change the gradient by up to a quarter, or by 0.04 × 10²¹ V/m² where it is small."]}, "run_times": {"this_property": ["r²SCAN single point with electric field gradients (6 atoms, 16×16×16 k-mesh): 8 s on 16 vCPUs (Intel Xeon).", "r²SCAN single point with electric field gradients (6 atoms, 13×13×13 k-mesh): 13 s on 4 vCPUs (AMD EPYC).", "r²SCAN single point (6 atoms, 864 k-points): 7 s on 4 vCPUs (AMD EPYC).", "Together these used 3.5 vCPU-minutes."]}}